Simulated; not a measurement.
{"material": "amorphous Ta₀.₆Dy₀.₄O₂.₁ on GaN", "family": "amorphous insulators on GaN and silicon carbide", "design": {"channel": "GaN", "host": "Ta", "guest": "Dy", "share": 0.4, "nitrogen": 0}, "what": "one periodic stack of amorphous Ta₀.₆Dy₀.₄O₂.₁ and GaN(0001), with two interfaces", "formula": "Dy13Ga120Ta19H18N120O76", "method": "Quenched from the melt with the learned potential PET-MAD, and partly relaxed in r²SCAN (our DFT code) with the channel's inner planes held. The barriers use this stack's line-up, HSE06 edges for the channel, and dielectric-dependent PBE0 edges for the vibrating glass. The channel is two mirrored halves, whose backs are capped with hydrogen and face each other across a gap.", "check_against_measurements": {"summary": "Barriers for holes were compared with 18 photoemission values from three groups, mostly of simple oxides on GaN. A change of insulator within one group's values was 0.63 eV off, against 1.03 eV for predicting no change, but among the metal oxides alone it was hardly better than predicting no change. Barriers for electrons failed the same check (1.6 eV off, no better than no change), and oxynitrides, the interface's own dipole and the other properties are unchecked.", "properties": {"barrier for holes": {"bar": "missed, with an error in a change of 0.63 eV, where 0.5 was allowed and predicting no change gives 1.03", "least_change_taken_as_resolved": "0.65 eV"}}, "failed": {"barrier for electrons": "an error in a change of 1.63 eV, against a bar of 0.50 and 1.60 for predicting no change"}}, "known_limit": "Against 12 measured cases on GaN and SiC, ten of this method's conduction edges were within about 0.8 eV, as often high as low. MgO's was about 3 eV too low, and that of an oxide of Al and Ti 1.5 eV too high. So a change in the barrier for electrons between insulators was no better than predicting none. Where our DFT code holds a lanthanide's 4f shell in the core, it uses pslibrary's PAW files with an added f projector. That projector was set by agreement with VASP, so a repeat in VASP isn't wholly independent.", "caveats": ["The learned potential treated Dy as Y. DFT has Dy with its 4f shell in the core, so the edges leave out any 4f levels.", "By our own rule, a cell is partly crystallised if its cations' strongest Bragg peak is over half a perfect crystal's. Glassy ones have 0.15 to 0.4 of it, and some lie between.", "The hybrid's gaps of these glasses can miss those of real films by about 2 eV either way. Silica's is 9.9 eV against a measured 8.9 (Afanas'ev and Stesmans, 2000), and MgO's barriers on GaN are 2.3 eV for holes and 0.1 for electrons, against a measured 1.2 and 2.8 (Supardan and colleagues, 2019)."], "against_photoemission": "This very pair wasn't compared. In the check's Ta₂O₅ on GaN, the insulator's conduction edge over the channel's valence edge is 0.78 eV above one group's measured value, and the barrier for holes is 0.44 eV above one group's measured value. This design may miss by another amount.", "quench_ps": 13.8, "partly_crystallised": false, "strongest_bragg_peak_of_the_cations": 0.321, "barriers_ev": {"electrons": 1.972, "holes": 0.828}, "r2scan_gap_at_one_k_point_ev": 1.972, "largest_force_left_ev_angstrom": 0.353, "structure_from_learned_potential": {"lattice_angstrom": [[9.567, 5.524, 0.0], [-9.567, 5.524, 0.0], [0.0, 0.0, 46.017]], "sites_fractional": [["Ga", 0.9997, 0.5017, 0.6088], ["Ga", 0.1675, 0.8347, 0.6079], ["Ga", 0.9988, 0.0015, 0.6075], ["Ga", 0.1661, 0.336, 0.612], ["Ga", 0.3273, 0.6627, 0.6107], ["Ga", 0.3346, 0.1701, 0.6096], ["Ga", 0.497, 0.5018, 0.6098], ["Ga", 0.6649, 0.8346, 0.6027], ["Ga", 0.5024, 0.0078, 0.6107], ["Ga", 0.6668, 0.3384, 0.6106], ["Ga", 0.8337, 0.6697, 0.6082], ["Ga", 0.8328, 0.1705, 0.6085], ["N", 0.1673, 0.6686, 0.5952], ["N", 0.3347, 0.0022, 0.5958], ["N", 0.1667, 0.1698, 0.5965], ["N", 0.3311, 0.4996, 0.5957], ["N", 0.4963, 0.8349, 0.5973], ["N", 0.5007, 0.3384, 0.5957], ["N", 0.6653, 0.6678, 0.5951], ["N", 0.8316, 0.0017, 0.5947], ["N", 0.6676, 0.1723, 0.5955], ["N", 0.8329, 0.5025, 0.5958], ["N", 0.0003, 0.8355, 0.5945], ["N", 0.0003, 0.334, 0.5957], ["Ga", 0.1667, 0.6666, 0.553], ["Ga", 0.3337, 0.0006, 0.5533], ["Ga", 0.1677, 0.1684, 0.5536], ["Ga", 0.3326, 0.4993, 0.5536], ["Ga", 0.4972, 0.8334, 0.5531], ["Ga", 0.5004, 0.334, 0.5535], ["Ga", 0.6663, 0.665, 0.5522], ["Ga", 0.8345, 0.0016, 0.552], ["Ga", 0.6668, 0.1679, 0.5533], ["Ga", 0.8331, 0.4995, 0.5533], ["Ga", 0.0003, 0.8334, 0.5526], ["Ga", 0.0009, 0.3336, 0.5534], ["N", 0.0, 0.5, 0.5394], ["N", 0.1667, 0.8333, 0.5394], ["N", 0.0, 0.0, 0.5394], ["N", 0.1667, 0.3333, 0.5394], ["N", 0.3333, 0.6667, 0.5394], ["N", 0.3333, 0.1667, 0.5394], ["N", 0.5, 0.5, 0.5394], ["N", 0.6667, 0.8333, 0.5394], ["N", 0.5, 0.0, 0.5394], ["N", 0.6667, 0.3333, 0.5394], ["N", 0.8333, 0.6667, 0.5394], ["N", 0.8333, 0.1667, 0.5394], ["Ga", 0.0, 0.5, 0.4968], ["Ga", 0.1667, 0.8333, 0.4968], ["Ga", 0.0, 0.0, 0.4968], ["Ga", 0.1667, 0.3333, 0.4968], ["Ga", 0.3333, 0.6667, 0.4968], ["Ga", 0.3333, 0.1667, 0.4968], ["Ga", 0.5, 0.5, 0.4968], ["Ga", 0.6667, 0.8333, 0.4968], ["Ga", 0.5, 0.0, 0.4968], ["Ga", 0.6667, 0.3333, 0.4968], ["Ga", 0.8333, 0.6667, 0.4968], ["Ga", 0.8333, 0.1667, 0.4968], ["N", 0.1667, 0.6667, 0.4829], ["N", 0.3333, 1.0, 0.4829], ["N", 0.1667, 0.1667, 0.4829], ["N", 0.3333, 0.5, 0.4829], ["N", 0.5, 0.8333, 0.4829], ["N", 0.5, 0.3333, 0.4829], ["N", 0.6667, 0.6667, 0.4829], ["N", 0.8333, 1.0, 0.4829], ["N", 0.6667, 0.1667, 0.4829], ["N", 0.8333, 0.5, 0.4829], ["N", 0.0, 0.8333, 0.4829], ["N", 1.0, 0.3333, 0.4829], ["Ga", 0.1667, 0.6667, 0.4404], ["Ga", 0.3333, 1.0, 0.4404], ["Ga", 0.1667, 0.1667, 0.4404], ["Ga", 0.3333, 0.5, 0.4404], ["Ga", 0.5, 0.8333, 0.4404], ["Ga", 0.5, 0.3333, 0.4404], ["Ga", 0.6667, 0.6667, 0.4404], ["Ga", 0.8333, 1.0, 0.4404], ["Ga", 0.6667, 0.1667, 0.4404], ["Ga", 0.8333, 0.5, 0.4404], ["Ga", 0.0, 0.8333, 0.4404], ["Ga", 1.0, 0.3333, 0.4404], ["N", 0.0, 0.5, 0.4265], ["N", 0.1667, 0.8333, 0.4265], ["N", 0.0, 0.0, 0.4265], ["N", 0.1667, 0.3333, 0.4265], ["N", 0.3333, 0.6667, 0.4265], ["N", 0.3333, 0.1667, 0.4265], ["N", 0.5, 0.5, 0.4265], ["N", 0.6667, 0.8333, 0.4265], ["N", 0.5, 0.0, 0.4265], ["N", 0.6667, 0.3333, 0.4265], ["N", 0.8333, 0.6667, 0.4265], ["N", 0.8333, 0.1667, 0.4265], ["Ga", 0.0, 0.5, 0.384], ["Ga", 0.1667, 0.8333, 0.384], ["Ga", 0.0, 0.0, 0.384], ["Ga", 0.1667, 0.3333, 0.384], ["Ga", 0.3333, 0.6667, 0.384], ["Ga", 0.3333, 0.1667, 0.384], ["Ga", 0.5, 0.5, 0.384], ["Ga", 0.6667, 0.8333, 0.384], ["Ga", 0.5, 0.0, 0.384], ["Ga", 0.6667, 0.3333, 0.384], ["Ga", 0.8333, 0.6667, 0.384], ["Ga", 0.8333, 0.1667, 0.384], ["N", 0.1667, 0.6667, 0.3701], ["N", 0.3333, 1.0, 0.3701], ["N", 0.1667, 0.1667, 0.3701], ["N", 0.3333, 0.5, 0.3701], ["N", 0.5, 0.8333, 0.3701], ["N", 0.5, 0.3333, 0.3701], ["N", 0.6667, 0.6667, 0.3701], ["N", 0.8333, 1.0, 0.3701], ["N", 0.6667, 0.1667, 0.3701], ["N", 0.8333, 0.5, 0.3701], ["N", 0.0, 0.8333, 0.3701], ["N", 1.0, 0.3333, 0.3701], ["H", 0.3333, 1.0, 0.3479], ["H", 0.1667, 0.1667, 0.3479], ["H", 0.3333, 0.5, 0.3479], ["H", 0.5, 0.8333, 0.3479], ["H", 0.6667, 0.6667, 0.3479], ["H", 0.6667, 0.1667, 0.3479], ["H", 0.8333, 0.5, 0.3479], ["H", 0.0, 0.8333, 0.3479], ["H", 1.0, 0.3333, 0.3479], ["Ga", 0.997, 0.4999, 0.9988], ["Ga", 0.1631, 0.8322, 0.9987], ["Ga", 0.0051, 0.004, 0.0023], ["Ga", 0.1691, 0.3329, 0.0001], ["Ga", 0.3311, 0.6668, 0.0028], ["Ga", 0.3353, 0.1638, 0.9992], ["Ga", 0.4985, 0.496, 0.0002], ["Ga", 0.6644, 0.8259, 0.0023], ["Ga", 0.5068, 0.9967, 0.9964], ["Ga", 0.6685, 0.3355, 0.9999], ["Ga", 0.8341, 0.6669, 0.0019], ["Ga", 0.8336, 0.1614, 0.9993], ["N", 0.1625, 0.6659, 0.0136], ["N", 0.3375, 0.9966, 0.0119], ["N", 0.1723, 0.1685, 0.0149], ["N", 0.3334, 0.4991, 0.0145], ["N", 0.5004, 0.8334, 0.0148], ["N", 0.4995, 0.3307, 0.0138], ["N", 0.6646, 0.66, 0.0149], ["N", 0.8335, 0.9956, 0.0147], ["N", 0.6678, 0.1665, 0.0123], ["N", 0.8327, 0.4996, 0.0148], ["N", 0.0007, 0.8344, 0.0149], ["N", 0.9994, 0.332, 0.0123], ["Ga", 0.1652, 0.6667, 0.0562], ["Ga", 0.3344, 0.9994, 0.0551], ["Ga", 0.1682, 0.1673, 0.0568], ["Ga", 0.3335, 0.4995, 0.0567], ["Ga", 0.5001, 0.8344, 0.0567], ["Ga", 0.4999, 0.3329, 0.0562], ["Ga", 0.6663, 0.6654, 0.0569], ["Ga", 0.8336, 0.9996, 0.0568], ["Ga", 0.6663, 0.1662, 0.0555], ["Ga", 0.8333, 0.4997, 0.0566], ["Ga", 0.0006, 0.8335, 0.0568], ["Ga", 0.9999, 0.3334, 0.0556], ["N", 0.0, 0.5, 0.0703], ["N", 0.1667, 0.8333, 0.0703], ["N", 0.0, 0.0, 0.0703], ["N", 0.1667, 0.3333, 0.0703], ["N", 0.3333, 0.6667, 0.0703], ["N", 0.3333, 0.1667, 0.0703], ["N", 0.5, 0.5, 0.0703], ["N", 0.6667, 0.8333, 0.0703], ["N", 0.5, 0.0, 0.0703], ["N", 0.6667, 0.3333, 0.0703], ["N", 0.8333, 0.6667, 0.0703], ["N", 0.8333, 0.1667, 0.0703], ["Ga", 0.0, 0.5, 0.1129], ["Ga", 0.1667, 0.8333, 0.1129], ["Ga", 0.0, 0.0, 0.1129], ["Ga", 0.1667, 0.3333, 0.1129], ["Ga", 0.3333, 0.6667, 0.1129], ["Ga", 0.3333, 0.1667, 0.1129], ["Ga", 0.5, 0.5, 0.1129], ["Ga", 0.6667, 0.8333, 0.1129], ["Ga", 0.5, 0.0, 0.1129], ["Ga", 0.6667, 0.3333, 0.1129], ["Ga", 0.8333, 0.6667, 0.1129], ["Ga", 0.8333, 0.1667, 0.1129], ["N", 0.1667, 0.6667, 0.1268], ["N", 0.3333, 1.0, 0.1268], ["N", 0.1667, 0.1667, 0.1268], ["N", 0.3333, 0.5, 0.1268], ["N", 0.5, 0.8333, 0.1268], ["N", 0.5, 0.3333, 0.1268], ["N", 0.6667, 0.6667, 0.1268], ["N", 0.8333, 1.0, 0.1268], ["N", 0.6667, 0.1667, 0.1268], ["N", 0.8333, 0.5, 0.1268], ["N", 0.0, 0.8333, 0.1268], ["N", 1.0, 0.3333, 0.1268], ["Ga", 0.1667, 0.6667, 0.1693], ["Ga", 0.3333, 1.0, 0.1693], ["Ga", 0.1667, 0.1667, 0.1693], ["Ga", 0.3333, 0.5, 0.1693], ["Ga", 0.5, 0.8333, 0.1693], ["Ga", 0.5, 0.3333, 0.1693], ["Ga", 0.6667, 0.6667, 0.1693], ["Ga", 0.8333, 1.0, 0.1693], ["Ga", 0.6667, 0.1667, 0.1693], ["Ga", 0.8333, 0.5, 0.1693], ["Ga", 0.0, 0.8333, 0.1693], ["Ga", 1.0, 0.3333, 0.1693], ["N", 0.0, 0.5, 0.1832], ["N", 0.1667, 0.8333, 0.1832], ["N", 0.0, 0.0, 0.1832], ["N", 0.1667, 0.3333, 0.1832], ["N", 0.3333, 0.6667, 0.1832], ["N", 0.3333, 0.1667, 0.1832], ["N", 0.5, 0.5, 0.1832], ["N", 0.6667, 0.8333, 0.1832], ["N", 0.5, 0.0, 0.1832], ["N", 0.6667, 0.3333, 0.1832], ["N", 0.8333, 0.6667, 0.1832], ["N", 0.8333, 0.1667, 0.1832], ["Ga", 0.0, 0.5, 0.2258], ["Ga", 0.1667, 0.8333, 0.2258], ["Ga", 0.0, 0.0, 0.2258], ["Ga", 0.1667, 0.3333, 0.2258], ["Ga", 0.3333, 0.6667, 0.2258], ["Ga", 0.3333, 0.1667, 0.2258], ["Ga", 0.5, 0.5, 0.2258], ["Ga", 0.6667, 0.8333, 0.2258], ["Ga", 0.5, 0.0, 0.2258], ["Ga", 0.6667, 0.3333, 0.2258], ["Ga", 0.8333, 0.6667, 0.2258], ["Ga", 0.8333, 0.1667, 0.2258], ["N", 0.1667, 0.6667, 0.2397], ["N", 0.3333, 1.0, 0.2397], ["N", 0.1667, 0.1667, 0.2397], ["N", 0.3333, 0.5, 0.2397], ["N", 0.5, 0.8333, 0.2397], ["N", 0.5, 0.3333, 0.2397], ["N", 0.6667, 0.6667, 0.2397], ["N", 0.8333, 1.0, 0.2397], ["N", 0.6667, 0.1667, 0.2397], ["N", 0.8333, 0.5, 0.2397], ["N", 0.0, 0.8333, 0.2397], ["N", 1.0, 0.3333, 0.2397], ["H", 0.3333, 1.0, 0.2618], ["H", 0.1667, 0.1667, 0.2618], ["H", 0.3333, 0.5, 0.2618], ["H", 0.5, 0.8333, 0.2618], ["H", 0.6667, 0.6667, 0.2618], ["H", 0.6667, 0.1667, 0.2618], ["H", 0.8333, 0.5, 0.2618], ["H", 0.0, 0.8333, 0.2618], ["H", 1.0, 0.3333, 0.2618], ["O", 0.1753, 0.3141, 0.9607], ["O", 0.7273, 0.7218, 0.8083], ["O", 0.6299, 0.7896, 0.9629], ["O", 0.3222, 0.6549, 0.9628], ["O", 0.5166, 0.1865, 0.9114], ["O", 0.266, 0.3241, 0.7976], ["O", 0.2659, 0.8193, 0.8953], ["Ta", 0.1408, 0.2433, 0.7664], ["Dy", 0.3766, 0.716, 0.8774], ["O", 0.8373, 0.6904, 0.6481], ["Ta", 0.706, 0.6835, 0.8462], ["O", 0.0144, 0.593, 0.8538], ["Ta", 0.2449, 0.0329, 0.7289], ["O", 0.5175, 0.9985, 0.8616], ["O", 0.9244, 0.7204, 0.6999], ["O", 0.8145, 0.0069, 0.8285], ["O", 0.8817, 0.821, 0.861], ["O", 0.65, 0.1581, 0.6983], ["O", 0.9141, 0.7781, 0.7645], ["O", 0.1403, 0.4004, 0.7515], ["O", 0.5309, 0.796, 0.9151], ["Dy", 0.7147, 0.5301, 0.6849], ["O", 0.091, 0.5884, 0.705], ["Ta", 0.1344, 0.4984, 0.6756], ["O", 0.3396, 0.2966, 0.9129], ["O", 0.2222, 0.5007, 0.8508], ["O", 0.1572, 0.3386, 0.652], ["O", 0.7362, 0.0498, 0.9005], ["Ta", 0.6994, 0.0433, 0.6774], ["O", 0.848, 0.6901, 0.9617], ["Ta", 0.0327, 0.4378, 0.8456], ["O", 0.0531, 0.188, 0.9063], ["O", 0.8279, 0.1416, 0.648], ["O", 0.9822, 0.984, 0.6476], ["O", 0.017, 0.3294, 0.697], ["O", 0.0126, 0.5033, 0.6482], ["O", 0.5696, 0.9952, 0.8002], ["Ta", 0.9759, 0.8512, 0.9376], ["O", 0.6675, 0.3706, 0.9602], ["Dy", 0.2513, 0.6404, 0.7443], ["Dy", 0.695, 0.2048, 0.8818], ["O", 0.5133, 0.5402, 0.6492], ["O", 0.534, 0.6735, 0.8526], ["O", 0.39, 0.6551, 0.7745], ["O", 0.3967, 0.2993, 0.8409], ["O", 0.2344, 0.9537, 0.836], ["O", 0.3615, 0.1795, 0.6488], ["O", 0.3938, 0.131, 0.7523], ["Ta", 0.1676, 0.1863, 0.9334], ["O", 0.5846, 0.8434, 0.6686], ["O", 0.6524, 0.4906, 0.9145], ["Dy", 0.9108, 0.0511, 0.8721], ["O", 0.6921, 0.2675, 0.835], ["O", 0.1822, 0.1805, 0.7305], ["O", 0.3229, 0.5746, 0.7019], ["Ta", 0.2518, 0.1307, 0.8212], ["O", 0.6741, 0.5012, 0.848], ["Dy", 0.6067, 0.2998, 0.748], ["Ta", 0.4837, 0.6484, 0.6774], ["O", 0.657, 0.3488, 0.6506], ["O", 0.601, 0.4084, 0.7875], ["O", 0.4826, 0.4897, 0.959], ["O", 0.522, 0.9783, 0.9559], ["Ta", 0.4314, 0.9554, 0.8263], ["O", 0.8349, 0.3955, 0.9064], ["O", 0.0386, 0.0236, 0.9621], ["Ta", 0.0082, 0.8424, 0.6674], ["O", 0.9588, 0.5058, 0.9602], ["O", 0.5347, 0.0491, 0.6498], ["O", 0.8302, 0.0362, 0.7003], ["O", 0.1316, 0.9819, 0.9123], ["O", 0.0375, 0.586, 0.7614], ["Ta", 0.5072, 0.3308, 0.9313], ["O", 0.9957, 0.3873, 0.8077], ["O", 0.3358, 0.5454, 0.9091], ["O", 0.9524, 0.1298, 0.7761], ["Dy", 0.7912, 0.1671, 0.805], ["O", 0.311, 0.632, 0.6502], ["Ta", 0.8355, 0.5141, 0.9333], ["O", 0.1454, 0.849, 0.9591], ["Dy", 0.9219, 0.9352, 0.8012], ["O", 0.3567, 0.0423, 0.6978], ["O", 0.1535, 0.0631, 0.7843], ["Dy", 0.0876, 0.8002, 0.8714], ["O", 0.4373, 0.1375, 0.8102], ["Dy", 0.3757, 0.5665, 0.814], ["Ta", 0.9665, 0.6845, 0.7406], ["O", 0.838, 0.8969, 0.923], ["O", 0.8079, 0.1018, 0.9613], ["Dy", 0.9343, 0.3788, 0.7373], ["O", 0.7569, 0.2465, 0.7624], ["O", 0.0967, 0.9867, 0.6956], ["O", 0.6069, 0.6365, 0.7018], ["O", 0.351, 0.1699, 0.9586], ["Dy", 0.0473, 0.1567, 0.6836], ["Ta", 0.6959, 0.9553, 0.9364], ["Ta", 0.4435, 0.6289, 0.9402], ["O", 0.8049, 0.4941, 0.7287], ["Dy", 0.3378, 0.9679, 0.9306], ["O", 0.1681, 0.8398, 0.7377], ["Ta", 0.5713, 0.3335, 0.8237], ["Ta", 0.5017, 0.187, 0.6735], ["O", 0.9085, 0.2579, 0.8613], ["O", 0.3454, 0.7599, 0.8296], ["O", 0.1473, 0.8304, 0.6482], ["O", 0.0864, 0.0823, 0.8405], ["O", 0.9486, 0.6958, 0.9119], ["O", 0.5397, 0.3279, 0.7017]]}, "structure_after_r2scan": {"lattice_angstrom": [[9.567, 5.524, 0.0], [-9.567, 5.524, 0.0], [0.0, 0.0, 46.017]], "sites_fractional": [["Ga", 0.0002, 0.5004, 0.6102], ["Ga", 0.1682, 0.8337, 0.608], ["Ga", 0.9984, 0.9995, 0.608], ["Ga", 0.1663, 0.3349, 0.613], ["Ga", 0.3277, 0.6608, 0.6117], ["Ga", 0.3357, 0.1685, 0.6101], ["Ga", 0.4969, 0.4992, 0.6093], ["Ga", 0.6652, 0.8333, 0.6041], ["Ga", 0.503, 0.0055, 0.6105], ["Ga", 0.6677, 0.3366, 0.6108], ["Ga", 0.8339, 0.668, 0.6085], ["Ga", 0.834, 0.1694, 0.6093], ["N", 0.1675, 0.6667, 0.5957], ["N", 0.3355, 0.0011, 0.5958], ["N", 0.1673, 0.1684, 0.597], ["N", 0.3307, 0.4982, 0.596], ["N", 0.4962, 0.8324, 0.5974], ["N", 0.5015, 0.3363, 0.5957], ["N", 0.6658, 0.667, 0.5953], ["N", 0.8315, 0.0004, 0.5949], ["N", 0.6689, 0.1708, 0.5956], ["N", 0.8342, 0.5013, 0.5961], ["N", 0.0006, 0.8342, 0.5945], ["N", 0.001, 0.3337, 0.5962], ["Ga", 0.1667, 0.6662, 0.5535], ["Ga", 0.3337, 0.0006, 0.5535], ["Ga", 0.1677, 0.1684, 0.5541], ["Ga", 0.3322, 0.4991, 0.5539], ["Ga", 0.4974, 0.833, 0.5534], ["Ga", 0.5005, 0.3337, 0.5535], ["Ga", 0.6664, 0.6654, 0.5525], ["Ga", 0.8342, 0.0013, 0.5523], ["Ga", 0.6672, 0.1679, 0.5535], ["Ga", 0.8335, 0.4994, 0.5536], ["Ga", 0.0002, 0.8333, 0.5527], ["Ga", 0.001, 0.3338, 0.5539], ["N", 0.0, 0.5, 0.5394], ["N", 0.1667, 0.8333, 0.5394], ["N", 0.0, 0.0, 0.5394], ["N", 0.1667, 0.3333, 0.5394], ["N", 0.3333, 0.6667, 0.5394], ["N", 0.3333, 0.1667, 0.5394], ["N", 0.5, 0.5, 0.5394], ["N", 0.6667, 0.8333, 0.5394], ["N", 0.5, 0.0, 0.5394], ["N", 0.6667, 0.3333, 0.5394], ["N", 0.8333, 0.6667, 0.5394], ["N", 0.8333, 0.1667, 0.5394], ["Ga", 0.0, 0.5, 0.4968], ["Ga", 0.1667, 0.8333, 0.4968], ["Ga", 0.0, 0.0, 0.4968], ["Ga", 0.1667, 0.3333, 0.4968], ["Ga", 0.3333, 0.6667, 0.4968], ["Ga", 0.3333, 0.1667, 0.4968], ["Ga", 0.5, 0.5, 0.4968], ["Ga", 0.6667, 0.8333, 0.4968], ["Ga", 0.5, 0.0, 0.4968], ["Ga", 0.6667, 0.3333, 0.4968], ["Ga", 0.8333, 0.6667, 0.4968], ["Ga", 0.8333, 0.1667, 0.4968], ["N", 0.1667, 0.6667, 0.4829], ["N", 0.3333, 1.0, 0.4829], ["N", 0.1667, 0.1667, 0.4829], ["N", 0.3333, 0.5, 0.4829], ["N", 0.5, 0.8333, 0.4829], ["N", 0.5, 0.3333, 0.4829], ["N", 0.6667, 0.6667, 0.4829], ["N", 0.8333, 1.0, 0.4829], ["N", 0.6667, 0.1667, 0.4829], ["N", 0.8333, 0.5, 0.4829], ["N", 0.0, 0.8333, 0.4829], ["N", 1.0, 0.3333, 0.4829], ["Ga", 0.1667, 0.6667, 0.4404], ["Ga", 0.3333, 1.0, 0.4404], ["Ga", 0.1667, 0.1667, 0.4404], ["Ga", 0.3333, 0.5, 0.4404], ["Ga", 0.5, 0.8333, 0.4404], ["Ga", 0.5, 0.3333, 0.4404], ["Ga", 0.6667, 0.6667, 0.4404], ["Ga", 0.8333, 1.0, 0.4404], ["Ga", 0.6667, 0.1667, 0.4404], ["Ga", 0.8333, 0.5, 0.4404], ["Ga", 0.0, 0.8333, 0.4404], ["Ga", 1.0, 0.3333, 0.4404], ["N", 0.0, 0.5, 0.4265], ["N", 0.1667, 0.8333, 0.4265], ["N", 0.0, 0.0, 0.4265], ["N", 0.1667, 0.3333, 0.4265], ["N", 0.3333, 0.6667, 0.4265], ["N", 0.3333, 0.1667, 0.4265], ["N", 0.5, 0.5, 0.4265], ["N", 0.6667, 0.8333, 0.4265], ["N", 0.5, 0.0, 0.4265], ["N", 0.6667, 0.3333, 0.4265], ["N", 0.8333, 0.6667, 0.4265], ["N", 0.8333, 0.1667, 0.4265], ["Ga", 0.0, 0.5, 0.384], ["Ga", 0.1667, 0.8333, 0.384], ["Ga", 0.0, 0.0, 0.384], ["Ga", 0.1667, 0.3333, 0.384], ["Ga", 0.3333, 0.6667, 0.384], ["Ga", 0.3333, 0.1667, 0.384], ["Ga", 0.5, 0.5, 0.384], ["Ga", 0.6667, 0.8333, 0.384], ["Ga", 0.5, 0.0, 0.384], ["Ga", 0.6667, 0.3333, 0.384], ["Ga", 0.8333, 0.6667, 0.384], ["Ga", 0.8333, 0.1667, 0.384], ["N", 0.1667, 0.6667, 0.3701], ["N", 0.3333, 1.0, 0.3701], ["N", 0.1667, 0.1667, 0.3701], ["N", 0.3333, 0.5, 0.3701], ["N", 0.5, 0.8333, 0.3701], ["N", 0.5, 0.3333, 0.3701], ["N", 0.6667, 0.6667, 0.3701], ["N", 0.8333, 1.0, 0.3701], ["N", 0.6667, 0.1667, 0.3701], ["N", 0.8333, 0.5, 0.3701], ["N", 0.0, 0.8333, 0.3701], ["N", 1.0, 0.3333, 0.3701], ["H", 0.3333, 1.0, 0.3479], ["H", 0.1667, 0.1667, 0.3479], ["H", 0.3333, 0.5, 0.3479], ["H", 0.5, 0.8333, 0.3479], ["H", 0.6667, 0.6667, 0.3479], ["H", 0.6667, 0.1667, 0.3479], ["H", 0.8333, 0.5, 0.3479], ["H", 0.0, 0.8333, 0.3479], ["H", 1.0, 0.3333, 0.3479], ["Ga", 0.9966, 0.5004, 0.9989], ["Ga", 0.1635, 0.8333, 0.9989], ["Ga", 0.0042, 0.0039, 0.0019], ["Ga", 0.1681, 0.3327, 0.0001], ["Ga", 0.331, 0.6669, 0.0026], ["Ga", 0.3353, 0.1655, 0.9993], ["Ga", 0.498, 0.4972, 1.0], ["Ga", 0.6637, 0.827, 0.002], ["Ga", 0.5048, 0.9975, 0.9967], ["Ga", 0.6684, 0.3368, 0.9999], ["Ga", 0.8344, 0.668, 0.0015], ["Ga", 0.8311, 0.1606, 0.9987], ["N", 0.1627, 0.6665, 0.0136], ["N", 0.3364, 0.998, 0.0123], ["N", 0.1715, 0.1683, 0.0149], ["N", 0.333, 0.4994, 0.0145], ["N", 0.5, 0.8338, 0.0147], ["N", 0.4997, 0.3325, 0.0138], ["N", 0.6647, 0.6613, 0.0146], ["N", 0.8327, 0.9961, 0.0144], ["N", 0.6672, 0.1674, 0.0123], ["N", 0.8327, 0.5009, 0.0148], ["N", 0.0008, 0.8351, 0.0149], ["N", 0.9977, 0.3314, 0.0121], ["Ga", 0.1653, 0.6668, 0.0561], ["Ga", 0.3343, 0.9996, 0.0552], ["Ga", 0.168, 0.1672, 0.0567], ["Ga", 0.3335, 0.4995, 0.0566], ["Ga", 0.5001, 0.8345, 0.0566], ["Ga", 0.4998, 0.3332, 0.0561], ["Ga", 0.6663, 0.6655, 0.0567], ["Ga", 0.8334, 0.9997, 0.0565], ["Ga", 0.6663, 0.1664, 0.0553], ["Ga", 0.8331, 0.5, 0.0565], ["Ga", 0.0005, 0.8336, 0.0567], ["Ga", 0.9994, 0.3331, 0.0554], ["N", 0.0, 0.5, 0.0703], ["N", 0.1667, 0.8333, 0.0703], ["N", 0.0, 0.0, 0.0703], ["N", 0.1667, 0.3333, 0.0703], ["N", 0.3333, 0.6667, 0.0703], ["N", 0.3333, 0.1667, 0.0703], ["N", 0.5, 0.5, 0.0703], ["N", 0.6667, 0.8333, 0.0703], ["N", 0.5, 0.0, 0.0703], ["N", 0.6667, 0.3333, 0.0703], ["N", 0.8333, 0.6667, 0.0703], ["N", 0.8333, 0.1667, 0.0703], ["Ga", 0.0, 0.5, 0.1129], ["Ga", 0.1667, 0.8333, 0.1129], ["Ga", 0.0, 0.0, 0.1129], ["Ga", 0.1667, 0.3333, 0.1129], ["Ga", 0.3333, 0.6667, 0.1129], ["Ga", 0.3333, 0.1667, 0.1129], ["Ga", 0.5, 0.5, 0.1129], ["Ga", 0.6667, 0.8333, 0.1129], ["Ga", 0.5, 0.0, 0.1129], ["Ga", 0.6667, 0.3333, 0.1129], ["Ga", 0.8333, 0.6667, 0.1129], ["Ga", 0.8333, 0.1667, 0.1129], ["N", 0.1667, 0.6667, 0.1268], ["N", 0.3333, 1.0, 0.1268], ["N", 0.1667, 0.1667, 0.1268], ["N", 0.3333, 0.5, 0.1268], ["N", 0.5, 0.8333, 0.1268], ["N", 0.5, 0.3333, 0.1268], ["N", 0.6667, 0.6667, 0.1268], ["N", 0.8333, 1.0, 0.1268], ["N", 0.6667, 0.1667, 0.1268], ["N", 0.8333, 0.5, 0.1268], ["N", 0.0, 0.8333, 0.1268], ["N", 1.0, 0.3333, 0.1268], ["Ga", 0.1667, 0.6667, 0.1693], ["Ga", 0.3333, 1.0, 0.1693], ["Ga", 0.1667, 0.1667, 0.1693], ["Ga", 0.3333, 0.5, 0.1693], ["Ga", 0.5, 0.8333, 0.1693], ["Ga", 0.5, 0.3333, 0.1693], ["Ga", 0.6667, 0.6667, 0.1693], ["Ga", 0.8333, 1.0, 0.1693], ["Ga", 0.6667, 0.1667, 0.1693], ["Ga", 0.8333, 0.5, 0.1693], ["Ga", 0.0, 0.8333, 0.1693], ["Ga", 1.0, 0.3333, 0.1693], ["N", 0.0, 0.5, 0.1832], ["N", 0.1667, 0.8333, 0.1832], ["N", 0.0, 0.0, 0.1832], ["N", 0.1667, 0.3333, 0.1832], ["N", 0.3333, 0.6667, 0.1832], ["N", 0.3333, 0.1667, 0.1832], ["N", 0.5, 0.5, 0.1832], ["N", 0.6667, 0.8333, 0.1832], ["N", 0.5, 0.0, 0.1832], ["N", 0.6667, 0.3333, 0.1832], ["N", 0.8333, 0.6667, 0.1832], ["N", 0.8333, 0.1667, 0.1832], ["Ga", 0.0, 0.5, 0.2258], ["Ga", 0.1667, 0.8333, 0.2258], ["Ga", 0.0, 0.0, 0.2258], ["Ga", 0.1667, 0.3333, 0.2258], ["Ga", 0.3333, 0.6667, 0.2258], ["Ga", 0.3333, 0.1667, 0.2258], ["Ga", 0.5, 0.5, 0.2258], ["Ga", 0.6667, 0.8333, 0.2258], ["Ga", 0.5, 0.0, 0.2258], ["Ga", 0.6667, 0.3333, 0.2258], ["Ga", 0.8333, 0.6667, 0.2258], ["Ga", 0.8333, 0.1667, 0.2258], ["N", 0.1667, 0.6667, 0.2397], ["N", 0.3333, 1.0, 0.2397], ["N", 0.1667, 0.1667, 0.2397], ["N", 0.3333, 0.5, 0.2397], ["N", 0.5, 0.8333, 0.2397], ["N", 0.5, 0.3333, 0.2397], ["N", 0.6667, 0.6667, 0.2397], ["N", 0.8333, 1.0, 0.2397], ["N", 0.6667, 0.1667, 0.2397], ["N", 0.8333, 0.5, 0.2397], ["N", 0.0, 0.8333, 0.2397], ["N", 1.0, 0.3333, 0.2397], ["H", 0.3333, 1.0, 0.2618], ["H", 0.1667, 0.1667, 0.2618], ["H", 0.3333, 0.5, 0.2618], ["H", 0.5, 0.8333, 0.2618], ["H", 0.6667, 0.6667, 0.2618], ["H", 0.6667, 0.1667, 0.2618], ["H", 0.8333, 0.5, 0.2618], ["H", 0.0, 0.8333, 0.2618], ["H", 1.0, 0.3333, 0.2618], ["O", 0.1763, 0.3129, 0.9611], ["O", 0.7159, 0.7093, 0.8081], ["O", 0.6309, 0.7901, 0.9625], ["O", 0.3219, 0.6537, 0.9628], ["O", 0.5203, 0.1925, 0.9118], ["O", 0.265, 0.3159, 0.7962], ["O", 0.2558, 0.8061, 0.8984], ["Ta", 0.1294, 0.2217, 0.7668], ["Dy", 0.3764, 0.7217, 0.8776], ["O", 0.8395, 0.6842, 0.6483], ["Ta", 0.7146, 0.6947, 0.847], ["O", 0.9932, 0.5675, 0.8509], ["Ta", 0.2475, 0.0315, 0.7269], ["O", 0.505, 0.0029, 0.8665], ["O", 0.9305, 0.716, 0.7], ["O", 0.8175, 0.9939, 0.8265], ["O", 0.8982, 0.8294, 0.8589], ["O", 0.6512, 0.1486, 0.6978], ["O", 0.9065, 0.7497, 0.763], ["O", 0.1461, 0.3896, 0.7535], ["O", 0.5304, 0.8027, 0.9153], ["Dy", 0.7261, 0.5229, 0.6853], ["O", 0.1162, 0.6132, 0.7048], ["Ta", 0.1369, 0.5017, 0.6778], ["O", 0.3409, 0.3019, 0.9127], ["O", 0.2204, 0.504, 0.8452], ["O", 0.1556, 0.3344, 0.6528], ["O", 0.7402, 0.0486, 0.8991], ["Ta", 0.6997, 0.0344, 0.6769], ["O", 0.8535, 0.6953, 0.9615], ["Ta", 0.0258, 0.4264, 0.8403], ["O", 0.0442, 0.1863, 0.9082], ["O", 0.8348, 0.1396, 0.6487], ["O", 0.9774, 0.978, 0.6479], ["O", 0.0215, 0.3362, 0.7004], ["O", 0.0126, 0.5012, 0.6497], ["O", 0.5404, 0.9824, 0.8057], ["Ta", 0.9864, 0.8524, 0.9369], ["O", 0.6695, 0.3751, 0.9603], ["Dy", 0.2649, 0.617, 0.7473], ["Dy", 0.6994, 0.2072, 0.8833], ["O", 0.5102, 0.5286, 0.6488], ["O", 0.5406, 0.6815, 0.8542], ["O", 0.3914, 0.6363, 0.7806], ["O", 0.4115, 0.3414, 0.8394], ["O", 0.2259, 0.9842, 0.8424], ["O", 0.3684, 0.1757, 0.649], ["O", 0.3818, 0.1388, 0.7532], ["Ta", 0.168, 0.1872, 0.9331], ["O", 0.5904, 0.8331, 0.6675], ["O", 0.6559, 0.4955, 0.9151], ["Dy", 0.9176, 0.0528, 0.8716], ["O", 0.6867, 0.2643, 0.8364], ["O", 0.1705, 0.1664, 0.7307], ["O", 0.3285, 0.5618, 0.7027], ["Ta", 0.247, 0.1568, 0.8254], ["O", 0.6847, 0.513, 0.8493], ["Dy", 0.602, 0.298, 0.7489], ["Ta", 0.4865, 0.6373, 0.6772], ["O", 0.6638, 0.3446, 0.6508], ["O", 0.6122, 0.4148, 0.788], ["O", 0.4829, 0.4928, 0.9589], ["O", 0.5127, 0.9799, 0.9568], ["Ta", 0.4113, 0.9719, 0.8321], ["O", 0.839, 0.3957, 0.9073], ["O", 0.0358, 0.0214, 0.962], ["Ta", 0.0094, 0.8392, 0.6674], ["O", 0.9611, 0.5109, 0.9604], ["O", 0.5387, 0.0429, 0.6494], ["O", 0.828, 0.0289, 0.701], ["O", 0.1413, 0.9935, 0.9137], ["O", 0.0535, 0.5806, 0.7614], ["Ta", 0.5074, 0.3348, 0.9316], ["O", 0.9683, 0.3663, 0.8027], ["O", 0.3372, 0.551, 0.9082], ["O", 0.9342, 0.1228, 0.7712], ["Dy", 0.7657, 0.1458, 0.8069], ["O", 0.3129, 0.629, 0.6511], ["Ta", 0.8379, 0.5169, 0.9332], ["O", 0.1487, 0.8519, 0.9592], ["Dy", 0.8924, 0.9118, 0.7936], ["O", 0.3669, 0.036, 0.698], ["O", 0.1247, 0.0574, 0.791], ["Dy", 0.0956, 0.7815, 0.8684], ["O", 0.4312, 0.1535, 0.8145], ["Dy", 0.39, 0.5304, 0.8176], ["Ta", 0.9783, 0.6719, 0.7394], ["O", 0.8408, 0.8941, 0.9217], ["O", 0.8038, 0.098, 0.9607], ["Dy", 0.9306, 0.3568, 0.7457], ["O", 0.7318, 0.2248, 0.7645], ["O", 0.1034, 0.9895, 0.6941], ["O", 0.6134, 0.6269, 0.7009], ["O", 0.3539, 0.1752, 0.9588], ["Dy", 0.0414, 0.156, 0.6839], ["Ta", 0.7073, 0.9517, 0.9349], ["Ta", 0.4437, 0.6317, 0.9398], ["O", 0.8175, 0.4791, 0.7286], ["Dy", 0.3422, 0.9717, 0.9301], ["O", 0.1666, 0.8472, 0.7393], ["Ta", 0.581, 0.3475, 0.8249], ["Ta", 0.5087, 0.1827, 0.6736], ["O", 0.9045, 0.2516, 0.8583], ["O", 0.2861, 0.7826, 0.8385], ["O", 0.1499, 0.8314, 0.648], ["O", 0.1178, 0.1593, 0.8486], ["O", 0.9553, 0.697, 0.9111], ["O", 0.5455, 0.3232, 0.7019]]}, "definitions": "The barrier for holes is the channel's valence edge less the insulator's, and that for electrons is the insulator's conduction edge less the channel's. By our own rule, the glass's valence edge passes over one filled level for every 20 anions, which in oxides usually puts it 0.2 to 0.7 eV under the highest, and with nitrogen can put it further. Its conduction edge passes over up to as many empty levels that are spread over fewer than ten atoms.", "run_times": ["r²SCAN and HSE06 on the channel's crystal in our DFT code (4 atoms): 11 s on 16 vCPUs (Intel Xeon).", "melt, quench and vibrations of the glass with PET-MAD, 6 runs (93 atoms): 1,343 to 2,155 s each on 4 vCPUs (AMD EPYC).", "r²SCAN relaxation of the glass in our DFT code, 6 runs (93 atoms): 147 to 464 s each on 16 vCPUs (AMD EPYC, Intel Xeon).", "levels of the glass in our DFT code, once with HSE06 and twice with dielectric-dependent PBE0, 6 runs (93 atoms): 203 to 456 s each on 16 vCPUs (AMD EPYC, Intel Xeon).", "melt and quench of the insulator on the channel with PET-MAD, 10 runs (276 atoms): 1,276 to 2,530 s each on 16 vCPUs (AMD EPYC).", "r²SCAN relaxation of the stack in our DFT code, 10 runs (366 atoms): 331 to 1,063 s each on 16 vCPUs (AMD EPYC, Intel Xeon)."]}